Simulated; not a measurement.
{"formula": "W2Co5Rh", "space_group": "Amm2", "property": "altermagnetism and spin splitting", "method": {"name": "r²SCAN", "program": "dft", "known_error": "Its classing of a given order agreed with a second analysis for all 137 antiferromagnets in our tests, so it is as sure as the calculated order and structure."}, "notes": ["The values leave out spin–orbit coupling.", "The remaining notes are on the crystal's structure and ground state.", "r²SCAN puts the magnetic metals Cr, Fe and Co too low in energy beside many of their compounds, so one that has been made can seem unstable, most of all where that element is among its competing phases.", "r²SCAN can give a metal moments that are too large, or that the real one lacks, and can choose the wrong order."], "structure": {"cell": {"a": 4.174, "b": 5.22, "c": 8.832}, "sites": [["W", "2a", 0, 0, 0], ["W", "2b", 0.5, 0, 0.3287], ["Co", "2a", 0, 0, 0.4997], ["Co", "4d", 0, 0.2471, 0.2414], ["Co", "4e", 0.5, 0.2464, 0.5796], ["Rh", "2b", 0.5, 0, 0.8228]], "relaxed_in": "r²SCAN", "starting_structure": "a calculated one from the Open Quantum Materials Database"}, "values": {"is_altermagnet": false, "largest_spin_moment_within_a_sphere_μB": 1.24}, "ground_state": {"method": "r²SCAN", "program": "dft", "energy_above_hull_meV_per_atom": 96, "magnetic_order": "antiferromagnetic"}, "notes_on_the_results": {"notes": ["In the calculated order, spins are parallel out to 2.58 Å, and opposed in all of the Co1–Co2 pairs at 2.62 Å and in none of the Co2–Co2 pairs at 2.64 Å. An element's sites are numbered as they come in the structure. The real crystal's pattern can be another.", "It isn't an altermagnet, since a translation takes one spin's atoms to the other's, which makes the two spins' bands the same at every k-point. None of the orders that were searched is one."]}}